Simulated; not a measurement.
{"formula": "CsYbCoO3", "space_group": "Cmcm", "property": "relaxed structure and formation energy", "method": {"name": "r²SCAN+U (U = 2.3 eV on Co)", "program": "our DFT code", "known_error": "On oxides and halides with a U in our tests, it missed measured formation enthalpies by 0.03 eV per atom and volumes by 1% on average."}, "notes": ["The values with spin–orbit coupling rest on a further run, with no atom moved and the spins started along c. All the others leave it out. In our tests on six compounds, our DFT code and VASP differed by 0.01 eV per atom on average in the coupling's effect on the formation energy.", "The hull is built from a list of measured and predicted phases of these elements, in the same method. Most of those were relaxed by a learned potential and then loosely by DFT, which in a few left the potential's cell as it was.", "The energies of the metals with a U, and of O₂, F₂ and Cl₂, each have a shift that is fitted to measured formation enthalpies.", "A label such as O1 counts that element's sites, in the structure's order.", "The formation energy is relative to bcc Cs, fcc Yb, Co's fitted energy and O₂'s fitted energy.", "Our list of phases has no other structure of this formula, so none was compared.", "r²SCAN binds trivalent Yb too weakly, by about 0.6 eV for each Yb atom beyond its usual error, and divalent YbCl₂ by 0.4, in our tests against measurement. It also puts Yb's filled 4f levels too high, which narrows the gap of a compound of divalent Yb or closes it.", "Its gap is called direct or indirect in the zone of the magnetic cell, which is twice as large as the crystal's primitive cell and folds its bands.", "Beside the open 4f shell of trivalent Ce, Eu or Yb, the gap in r²SCAN+U usually opens at the 4f levels, and was 4 to 8 times too narrow in our tests on five oxides.", "r²SCAN+U can choose the wrong magnetic order, or give one to a crystal that really has none."], "caution": "Some of these results are doubtful; see the notes after them.", "structure": {"cell": {"a": 3.525, "b": 13.249, "c": 9.089}, "sites": [["Cs", "4c", 0, 0.2753, 0.25], ["Yb", "4a", 0, 0, 0], ["Co", "4c", 0, 0.5484, 0.25], ["O", "4c", 0, 0.9724, 0.25], ["O", "8f", 0, 0.3994, 0.5522]], "relaxed_in": "r²SCAN+U (U = 2.3 eV on Co)", "before_relaxation": {"source": "a calculated one from the Open Quantum Materials Database", "space_group": "Cmcm", "cell": {"a": 3.498, "b": 13.064, "c": 9.208}, "sites": [["Cs", "4c", 0, 0.2814, 0.25], ["Yb", "4a", 0, 0, 0], ["Co", "4c", 0, 0.556, 0.25], ["O", "4c", 0, 0.9755, 0.25], ["O", "8f", 0, 0.3934, 0.5699]]}}, "values": {"formation_energy_eV_per_atom": -2.215, "energy_above_hull_meV_per_atom": 27, "band_gap_eV": 0.5, "gap_is_direct": true, "least_direct_gap_eV": 0.5, "density_g_per_cm3": 6.46, "volume_Å3_per_atom": 17.69, "magnetic_order": "antiferromagnetic", "kind_of_order_is_decided_in_this_method": true, "net_moment_μB_per_formula_unit": 0.0, "formation_energy_with_spin_orbit_eV_per_atom": -2.234, "band_gap_with_spin_orbit_eV": 0.49, "dimensions_of_bonding": 3, "is_polar": false, "nearest_neighbours_Å": {"Co–O": 1.93, "Yb–O": 2.26, "Cs–O": 3.15}, "neighbours": {"Cs": "8 O (2 at 3.15, 2 at 3.20 and 4 at 3.42 Å) [1 more O at 4.01 Å]", "Yb": "6 O (4 at 2.26 and 2 at 2.30 Å) [YbO₆ octahedron, angles 77 to 103°]", "Co": "4 O (2 at 1.93 and 2 at 2.03 Å) [CoO₄, with angles of 100, 121 and 138°]", "O1": "2 Co at 2.03 Å (121° apart), 2 Yb at 2.30 Å and 2 Cs at 3.15 Å", "O2": "1 Co at 1.93 Å, 2 Yb at 2.26 Å and 3 Cs (1 at 3.20 and 2 at 3.42 Å)"}, "shortest_distances_of_other_pairs_Å": {"Yb–Co": 2.95, "Cs–Co": 3.48, "Cs–Cs": 3.52, "Yb–Yb": 3.52, "Co–Co": 3.52}, "lowest_mixture_of_other_formulas": [{"formula": "Yb2O3", "space_group": "Ia-3", "share_of_atoms": 0.417, "formation_energy_eV_per_atom": -3.558, "structure_is_from": "the Materials Project"}, {"formula": "Cs2CoO2", "space_group": "P2_1/c", "share_of_atoms": 0.417, "formation_energy_eV_per_atom": -1.33, "structure_is_by_analogy": true}, {"formula": "CoO", "space_group": "P6_3mc", "share_of_atoms": 0.167, "formation_energy_eV_per_atom": -1.233, "structure_is_from": "the Materials Project"}], "energy_above_that_mixture_meV_per_atom": 27}, "notes_on_the_results": {"notes": ["DFT reaches this structure both by itself and after a learned potential has taken the relaxation's first steps. No distortion of lower symmetry was looked for, except any that an order of spins or orbitals brings, so the crystal may be unstable against one.", "Through its 6 O, Yb shares edges with 2 Yb and 4 Co, and corners with 2 Yb (Yb–O–Yb 162°). Through its 4 O, Co shares edges with 4 Yb, and corners with 2 Co (Co–O–Co 121°). That count leaves out Cs.", "The CoO in the mixture lies 4 meV per atom below its usual form, which is in space group Fm-3m (COD 1533087).", "Occupations of the d shells' natural orbitals, out of 1 for each spin, with U = 2.3 eV on Co: Co, majority 0.99 × 4, 0.98 and minority 0.98, 0.97, 0.18, 0.12, 0.09.", "The electrons with a U may settle in several states, and this is the lowest that a search found in this cell.", "Spin–orbit coupling changes the gap by at most a third, and on average narrows the direct gaps by under a third of the least one, so the bands are taken not to be inverted by it. Its band edges weren't searched for again with spin–orbit coupling, so its gap with that may be too wide."]}, "run_times": {"relaxation_and_ground_state": ["The learned potential PET-OMat, first guess at the structure, which DFT may not use (12 atoms): 11 s on 4 vCPUs (AMD EPYC).", "Our DFT code, r²SCAN+U single point, 21 runs: from 18 s (12 atoms, 81 k-points, light settings) to 6.2 min (12 atoms, 81 k-points, spin-polarised) on 4 vCPUs, summing to 45 min.", "Our DFT code, r²SCAN+U single point, 4 runs (24 atoms, spin-polarised): from 31 s (40 k-points, light settings) to 77 s (96 k-points) on 16 vCPUs (AMD EPYC), summing to 3.7 min.", "Our DFT code, r²SCAN+U search for the lowest filling of the orbitals, 3 runs (spin-polarised, light settings): from 57 s (24 atoms, 6 k-points) to 2.5 min (12 atoms, 20 k-points) on 4 vCPUs (Intel Xeon), summing to 5.3 min.", "Our DFT code, r²SCAN+U relaxation, 3 runs (spin-polarised): from 3.2 min (12 atoms, 80 k-points, 7 steps) to 3.9 min (24 atoms, 48 k-points, 6 steps) on 16 vCPUs, summing to 11 min.", "Our DFT code, r²SCAN+U single point with band energies, 4 runs (24 atoms, spin-polarised): from 63 s (96 k-points, bands at 10 k-points) to 3.5 min (96 k-points, bands at 44 k-points) on 16 vCPUs, summing to 8.8 min.", "Our DFT code, r²SCAN+U+SOC single point with band energies (24 atoms, 36 k-points, bands at 12 k-points): 22 min on 16 vCPUs (Intel Xeon).", "Together these used 16 vCPU-hours."]}}